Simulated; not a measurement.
{"formula": "SmTe", "space_group": "Fm-3m", "property": "relaxed structure and ground state", "method": {"name": "LDA+U (U = 5 eV on Sm)", "program": "dft", "in_general": "The crystal is relaxed with density functional theory in a plane-wave PAW code, using LDA+U, with spin. That is LDA, the local density approximation, with Dudarev's U of 5 eV on Sm, 5 eV on Tb and 5 eV on Tm. DFT starts from a learned potential's guess (PET-MAD or PET-OMat) where that lies near the starting structure, and from the starting structure too where the guess goes far. A few collinear magnetic orders are tried wherever a moment survives, and the relaxation keeps the starting symmetry unless such an order, or an order of the orbitals, lowers it. All this is at 0 K, for perfectly ordered crystals, without zero-point energy, spin–orbit coupling or long-range dispersion forces.", "caveats": ["The formation energy may be measured from another state of elemental Sm than the real one, which is trivalent (Temmerman et al., arXiv:cond-mat/0610263). With 4f in the valence, our tests mostly made that metal partly or wholly divalent.", "Sm's 4f electrons are in the valence, without spin–orbit coupling or multiplets, so its moment is a spin moment alone. The real Sm²⁺ ion has no moment in its ground state, since its orbital moment cancels its spin. So the magnetic order here isn't real, though in our tests with r²SCAN+U it moved the gap by 0.5 eV.", "The U of 5 eV was chosen here among published values, partly by the measured gaps of the lanthanides' sesquioxides, of which this crystal isn't one.", "Its ground states have the 4f electrons of Sm in the valence, without multiplets, so a moment is a spin moment alone. The real Sm²⁺ ion has no moment in its ground state, since its orbital moment cancels its spin. So the magnetic order here isn't real, though in our tests with r²SCAN+U it moved the gap by 0.5 eV."]}, "notes": ["Sm's 4f electrons are in the valence, without spin–orbit coupling or multiplets, so its moment is a spin moment alone. The real Sm²⁺ ion has no moment in its ground state, since its orbital moment cancels its spin. So the magnetic order here isn't real, though in our tests with r²SCAN+U it moved the gap by 0.5 eV.", "The formation energy may be measured from another state of elemental Sm than the real one, which is trivalent (Temmerman et al., arXiv:cond-mat/0610263). With 4f in the valence, our tests mostly made that metal partly or wholly divalent."], "values": {"volume_Å3_per_atom": 33.07, "density_g_per_cm3": 6.98, "formation_energy_eV_per_atom": -1.751, "band_gap_eV": 0.0, "magnetic_order": "ferromagnetic", "net_spin_moment_μB_per_formula_unit": 6.0, "largest_atomic_spin_moment_μB": 5.87}, "structure": {"cell": {"a": 6.42}, "sites": [["Sm", "4a", 0, 0, 0], ["Te", "4b", 0.5, 0.5, 0.5]], "relaxed_in": "LDA+U (U = 5 eV on Sm)", "starting_structure": "a measured one from the Crystallography Open Database", "before_relaxation": {"space_group": "Fm-3m", "cell": {"a": 6.58}, "sites": [["Sm", "4a", 0, 0, 0], ["Te", "4b", 0.5, 0.5, 0.5]]}}, "measured": ["Measured at an unlisted temperature: a = 6.580 Å (Miller et al., Proceedings of the Conference of Rare Earth Research, 2nd, Colorado, page 233, 1962; COD 1541234). The relaxed volume is 7.1% smaller."], "notes_on_the_results": {"notes": ["Relaxed SmTe: space group Fm-3m, 2 atoms in the primitive cell, 33.07 Å³ per atom, 6.98 g/cm³", "Neighbours: Sm has 6 Te at 3.21 Å [SmTe₆ octahedron]. Te has 6 Sm at 3.21 Å.", "DFT ends in this structure both from the starting structure and from a learned potential's guess.", "Formation energy: −1.751 eV per atom, from rhombohedral Sm (space group R-3m, ferromagnetic in LDA+U) and trigonal Te (space group P3_121).", "Magnetism: ferromagnetic, with a net moment of 6.00 μB per formula unit (μ₀M = 1.057 T). The pairs that Te bridges at over 140° are Sm–Te–Sm at 6.42 Å (180°). The moments within atomic spheres, whose radii are about 0.4 of each atom's shortest bond and so grow with it, are Sm 5.87, Te −0.05 μB.", "This is the lowest state found from four collinear starts. On the structure relaxed from parallel spins, rougher runs with fewer k-points give the states these energies in meV per Sm, by the share of Sm–Sm pairs that are opposed: parallel, 0; half at 4.54 Å and all at 6.42 Å, +5.2; 2/3 at 4.54 Å and 1/3 at 6.42 Å, +9.1; 2/3 at 4.54 Å and none at 6.42 Å, +9.3. With each relaxed and with the full k-points, the best other state lies 4.7 meV per Sm higher.", "Occupations of the f shells' natural orbitals, out of 1 for each spin, with U = 5 eV on Sm: Sm, majority 1.00 × 3, 0.99 × 3, 0.00 and minority 0.00 × 7.", "These electrons may settle in several states, and this is the lowest that a search found in this cell. A run that starts from free atoms' orbitals, with high parallel spins, ends instead in another metallic state. Before any relaxation, that lies 698 meV per atom above the lowest state that a search of the orbitals finds.", "Band gap (LDA+U): none, as the valence and conduction bands overlap, by at least 0.27 eV. The density of states at the Fermi level, averaged over about 0.1 eV, is 0.05 per eV per atom. Its spin polarisation is 100%, in favour of the majority spin. It is a half-metal: the minority spin has a gap of 1.13 eV, with the Fermi level 0.92 eV above the gap's lower edge."]}, "run_times": {"this_calculation": ["The learned potential PET-OMat, first guess at the structure, which DFT may not use (2 atoms): 9 s on 4 vCPUs (AMD EPYC).", "LDA+U single point, 13 runs (spin-polarised): from 1 s (2 atoms, 6×6×6 k-mesh) to 19 s (8 atoms, 256 k-points, light settings) on 4 vCPUs (AMD EPYC), summing to 53 s.", "LDA+U search for the lowest filling of the orbitals, 3 runs (2 atoms, 4×4×4 k-mesh, spin-polarised, light settings): 1 to 2 s each on 4 vCPUs (AMD EPYC), summing to 4 s.", "LDA+U relaxation, 5 runs (2 atoms, spin-polarised): from 3 s (5×5×5 k-mesh, 3 steps) to 20 s (15×15×15 k-mesh, 4 steps) on 4 vCPUs (AMD EPYC), summing to 59 s.", "LDA+U relaxation (4 atoms, 1,728 k-points, spin-polarised, 4 steps): 21 s on 16 vCPUs (AMD EPYC).", "LDA+U single point with band energies, 3 runs (2 atoms, 3,456 k-points, spin-polarised): from 7 s (bands at 132 k-points) to 9 s (bands at 345 k-points) on 4 vCPUs (AMD EPYC), summing to 23 s.", "Together these used 15 vCPU-minutes."]}}